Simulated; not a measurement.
{"fragment": "CH2CHC", "formula": "C3H3", "covered_by": "Si*, 18 in the cell, or 15.4 a nm²", "face": "CoSi(100)", "about": "Part of a network of reactions for the thermal atomic layer deposition of CoSi on itself. The slab was cut from the crystal at rev-vdW-DF2's lattice (a = 4.419 Å), and is 7.5 Å thick, with its lowest 50% of atoms held and Co and Si outermost. In rev-vdW-DF2 it had the lowest surface energy, by only 1 to 3%, of 29 endings of 6 low-index faces that aren't polar, each in its smallest cell, at chemical potentials midway between those of the film's equilibria with its two neighbouring solids. In rev-vdW-DF2's tests of this slab with Cl, CO and an adatom, a finer k-mesh than the energies' moved an energy of adsorption by up to 0.008 eV (0.5%), a wider cell (where the site was the same) by 0.005 eV (0.3%), and more held layers by 0.01 eV (0.7%), where the percentages are of those energies' mean size. The clean slab has no moment in rev-vdW-DF2, but r²SCAN+rVV10 has a magnetic state that is 20 meV an atom lower, which isn't used.", "method": "Plane-wave PAW DFT in our DFT code. rev-vdW-DF2 made the structures and vibrations, from starts that learned potentials proposed, and r²SCAN+rVV10, optB88-vdW and RPBE are single points on those structures. optB88-vdW is close kin to rev-vdW-DF2, so their agreement shows little. RPBE has no dispersion, so it binds large fragments too weakly, to the slab and to each other. A star marks what is adsorbed. Energies are electronic, with no zero-point energy unless they say so. PET-MAD ran with D3 dispersion. The slab is Co48Si48, with its lowest 48 atoms held, in a cell of 1.17 nm² by 27.5 Å, with a dipole correction. Its k-mesh is 2×2 shifted for structures and 3×3 for energies, which are extrapolated from a Gaussian smearing of 0.2 eV. Each energy had a search for lower electronic states. rev-vdW-DF2's also tested for a magnet, and the other methods have spin only where it found one. In a bond or a structure the slab's atoms are marked (s) and the layer's (l), and z is from the slab's highest atom under the layer alone. Atoms count as bonded within 1.22 times the sum of their covalent radii plus 0.1 Å, and hollows of different stacking aren't told apart. Wavenumbers are with the slab held still, so by the reduced mass the stretch of a bond to one of its atoms is too low, by up to about half where that atom is much the lighter. The layer is held still too, so the stretch of a heavy atom's bond to one of its light atoms can be several times too low. The layer serves as the surface. Its atoms stay near their places in the lowest arrangement found in which all touch the slab, and none of the slab's moves by over about 1.8 Å. Each energy is taken against that layer alone. Whatever the equation names is added to the whole layer. Whether such a layer would form, or last at a process's temperature, isn't tested here.", "the_layer_alone_in_rev-vdW-DF2": {"copies_by_their_bonds": {"Si to 1 Co and 1 Si": 10, "Si to 1 Co and 2 Si": 2, "Si to 2 Co and 2 Si": 2, "Si to 2 Co and 3 Si": 2, "Si to 2 Co and 1 Si": 1, "Si to 1 Co": 1}, "contacts_of_bonding_length_between_copies": {"Si–Si": 27}}, "known_errors": ["Against 9 binding energies of H, O and small molecules on Ru, Rh and Ir, derived from measurements, the mean absolute error was 0.33 eV (29% of the mean size) in rev-vdW-DF2, 0.49 (43%) in r²SCAN+rVV10, 0.33 (29%) in optB88-vdW and 0.29 (25%) in RPBE. In rev-vdW-DF2, all of them were too strong. RPBE's error is mostly that of NH₃ and two alkanes, which it binds too weakly or not at all. In rev-vdW-DF2, 7 differences between them of over 0.2 eV (0.61 on average) were 25% off, and 100% had the right sign. So rev-vdW-DF2 missed our pass mark (0.2 eV and 25%, with differences under 50% off and 85% right in sign). Trends between faces are barely tested. No measured case had a halogen, a precursor or a large ligand, or was on Mo or a compound.", "That check is of clean faces. Among spectators only two values were checked, water's binding among O on Ru and CO's barrier to burning among O on Rh (with 0.44 of a layer, against the measured 0.5), and the mean absolute error was 0.18 eV (20% of the mean size) in rev-vdW-DF2, 0.33 (37%) in r²SCAN+rVV10, 0.18 (21%) in optB88-vdW and 0.27 (30%) in RPBE. These are too few for a pass.", "A lower arrangement may exist. A fragment that is no step's reactant has seldom had such a start.", "Of 161 random states and tops on covered faces, a search twice as long from another seed found one lower by over 0.1 eV for 29 (18%), by 1.12 eV at most, and only a higher one for 25. It found one for 1 of the 2 that had none.", "In 14 random cases with no spin in the narrower cells, VASP's r²SCAN+rVV10 gave the saddles' heights over their two ends within 0.008 eV of this program's on average (1.0% of their mean size), and 0.04 eV at worst."], "search": "The learned potential PET-MAD relaxed 112 starts, and then 64 changes to the lowest. Another learned potential relaxed the lowest again, with more starts. DFT relaxed 5 of the proposed structures.", "reaction": "3 CH4(g) → CH2CHC* + 4.5 H2(g)", "its_energy_eV": {"covered": {"rev-vdW-DF2": 2.91, "r²SCAN+rVV10": 3.21, "optB88-vdW": 2.81, "RPBE": 3.75, "range": "0.94 eV, 30% of their mean size (0.40 eV without RPBE)", "signs": "agree"}, "clean": {"rev-vdW-DF2": 3.2, "r²SCAN+rVV10": 3.5, "optB88-vdW": 3.22, "RPBE": 4.31}}, "rise_from_the_clean_face_eV": {"rev-vdW-DF2": -0.29, "r²SCAN+rVV10": -0.29, "optB88-vdW": -0.4, "RPBE": -0.56, "range": "0.27 eV, 70% of their mean size (0.11 eV without RPBE)", "signs": "agree"}, "in_rev-vdW-DF2": {"bonded": "C to 3 Si", "bonded_on_the_clean_face": "C to 2 Co and 2 Si; C to 1 Co (×2)", "bonds_to_the_slab_Å": {"C1–Si(l)": [1.89, 1.92, 2.02]}, "own_bonds_Å": {"C1–C2": 1.48, "C2–H3": 1.1, "C2–C4": 1.34, "C4–H5": 1.09, "C4–H6": 1.09}, "bader_charge_e": -1.82, "bader_charges_e": {"C1": -1.81, "C2": -0.02, "H3": 0.02, "C4": -0.05, "H5": 0.01, "H6": 0.03}, "work_function_eV": {"the_layer_alone": 4.58, "with_it": 4.36}, "wavenumbers_cm-1": "69 99 169 265 429 455 653 695 880 964 980 1120 1278 1395 1597 2996 3031 3129", "structure_Å": "C1 0.00 0.00 2.66; C2 0.22 -0.05 4.11; H3 1.08 0.52 4.49; C4 -0.55 -0.71 4.99; H5 -1.42 -1.29 4.66; H6 -0.34 -0.69 6.06; Si(l) -1.42 -0.80 1.69; Si(l) -0.24 1.65 1.71; Si(l) 1.60 -0.57 1.57"}, "run_times": ["a search for a fragment's layers with the learned potential PET-MAD (120 atoms): 4,148 s on 16 vCPUs (AMD EPYC).", "anneals by molecular dynamics, and relaxations with a learned potential, and not DFT (114 atoms): 152 s on one shared H100.", "relaxations with a learned potential, and not DFT, 2 runs (114 to 120 atoms): 2 to 22 s each on one shared H100.", "rev-vdW-DF2 relaxation of a slab in our DFT code, 10 runs (114 to 120 atoms): 94 to 383 s each on 16 vCPUs (AMD EPYC, Intel Xeon).", "rev-vdW-DF2 single point on a slab in our DFT code, with a search for lower electronic states, 4 runs (114 to 120 atoms): 37 to 1,071 s each on 16 vCPUs (AMD EPYC, Intel Xeon).", "a search for a fragment's poses with the learned potential PET-MAD (120 atoms): 865 s on 16 vCPUs (AMD EPYC).", "r²SCAN+rVV10 single point on a slab in our DFT code, with a search for lower electronic states, 2 runs (114 to 120 atoms): 225 to 432 s each on 16 vCPUs (AMD EPYC, Intel Xeon).", "optB88-vdW single point on a slab in our DFT code, with a search for lower electronic states, 2 runs (114 to 120 atoms): 78 to 168 s each on 16 vCPUs (Intel Xeon).", "RPBE single point on a slab in our DFT code, with a search for lower electronic states, 2 runs (114 to 120 atoms): 49 s each on 16 vCPUs (AMD EPYC).", "rev-vdW-DF2 force constants of an adsorbate by finite differences in our DFT code (120 atoms): 1,241 s on 16 vCPUs (Intel Xeon)."]}